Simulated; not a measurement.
{"formula": "LaMnAgSi2", "space_group": "I-4m2", "property": "relaxed structure and formation energy", "method": {"name": "r²SCAN", "program": "dft", "known_error": "On magnetic metals in our tests, it missed measured formation enthalpies by 0.08 eV per atom and volumes by 2% on average. Its competing phases and elements may have used any of our builds. Put on one zero, their energies agreed within 0.13 meV per atom in nine of ten, but about one magnetic run in fifty ended in another state."}, "notes": ["A learned potential took the relaxation's first steps, and DFT finished it. No distortion of lower symmetry was looked for, except any that an order of spins or orbitals brings, so the crystal may be unstable against one.", "The hull is built from a list of measured and predicted phases of these elements, in the same method. Most of those were relaxed by a learned potential and then loosely by DFT, which in a few left the potential's cell as it was.", "In our tests the cohesive energies of 22 transition metals missed by 0.4 eV per atom on average, and a compound carries its elements' errors in proportion.", "The states at the Fermi level are averaged over about 0.1 eV.", "The formation energy is relative to double hcp La, antiferromagnetic δ-Mn (lower in r²SCAN than its usual form), fcc Ag and diamond Si.", "Our list of phases has no other structure of this formula, so none was compared.", "r²SCAN can give a metal moments that are too large, or that the real one lacks, and can choose the wrong order."], "structure": {"cell": {"a": 4.271, "c": 10.578}, "sites": [["La", "2a", 0, 0, 0], ["Mn", "2c", 0, 0.5, 0.25], ["Ag", "2d", 0, 0.5, 0.75], ["Si", "4e", 0, 0, 0.3862]], "relaxed_in": "r²SCAN", "before_relaxation": {"source": "a calculated one from the Open Quantum Materials Database", "space_group": "I-4m2", "cell": {"a": 4.251, "c": 10.509}, "sites": [["La", "2a", 0, 0, 0], ["Mn", "2c", 0, 0.5, 0.25], ["Ag", "2d", 0, 0.5, 0.75], ["Si", "4e", 0, 0, 0.3852]]}}, "values": {"formation_energy_eV_per_atom": -0.535, "energy_above_hull_meV_per_atom": 26, "cohesive_energy_eV_per_atom": 4.41, "band_gap_eV": 0.0, "states_at_fermi_level_per_eV_per_atom": 0.4, "unenhanced_sommerfeld_coefficient_mJ_per_K2_per_mol_of_atoms": 0.93, "density_g_per_cm3": 6.16, "volume_Å3_per_atom": 19.3, "magnetic_order": "ferromagnetic", "kind_of_order_is_decided_in_this_method": true, "net_moment_μB_per_formula_unit": 4.03, "dimensions_of_bonding": 3, "is_polar": false, "nearest_neighbours_Å": {"Si–Si": 2.41, "Ag–Si": 2.58, "Mn–Si": 2.58, "La–Si": 3.25}, "neighbours": {"La": "8 Si at 3.25 Å, 4 Mn at 3.40 Å and 4 Ag at 3.40 Å", "Mn": "4 Si at 2.58 Å, 4 Ag at 3.02 Å and 4 La at 3.40 Å", "Ag": "4 Si at 2.58 Å, 4 Mn at 3.02 Å and 4 La at 3.40 Å", "Si": "1 Si at 2.41 Å, 2 Mn at 2.58 Å, 2 Ag at 2.58 Å and 4 La at 3.25 Å"}, "lowest_mixture_of_other_formulas": [{"formula": "LaAg2Si2", "space_group": "I4/mmm", "share_of_atoms": 0.5, "formation_energy_eV_per_atom": -0.491, "structure_is_from": "the Materials Project"}, {"formula": "LaMn2Si2", "space_group": "I4/mmm", "share_of_atoms": 0.5, "formation_energy_eV_per_atom": -0.631, "structure_is_from": "the Materials Project"}], "energy_above_that_mixture_meV_per_atom": 26}, "run_times": {"relaxation_and_ground_state": ["The learned potential PET-OMat, first guess at the structure, which DFT may not use (5 atoms): 8 s on 4 vCPUs (AMD EPYC).", "r²SCAN single point, 8 runs (spin-polarised): from 6 s (5 atoms, 128 k-points) to 24 s (5 atoms, 1,024 k-points) on 4 vCPUs, summing to 2.1 min.", "r²SCAN single point, 4 runs (spin-polarised): from 18 s (10 atoms, 256 k-points, light settings) to 54 s (20 atoms, 256 k-points) on 16 vCPUs, summing to 1.9 min.", "r²SCAN relaxation (5 atoms, 400 k-points, spin-polarised, 6 steps): 32 s on 4 vCPUs (Intel Xeon).", "r²SCAN relaxation, 2 runs (spin-polarised, 4 steps): 16 s (10 atoms, 200 k-points) and 21 s (20 atoms, 108 k-points) on 16 vCPUs (AMD EPYC).", "r²SCAN single point with band energies (5 atoms, 1,024 k-points, bands at 199 k-points, spin-polarised): 18 s on 16 vCPUs (AMD EPYC).", "Together these used 57 vCPU-minutes."]}}